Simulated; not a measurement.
{"formula": "ZnC4O4·2H2O", "space_group": "C2/c", "property": "vacancy", "of": {"defect": "Zn vacancy", "charge": 0}, "method": {"name": "r²SCAN supercell, relaxed in a fixed cell", "program": "dft", "known_error": "In 25 pure metals the vacancy's energy was 0.3 eV from the measured one on average and up to 1.1 eV off, and five vacancies other than O's in compounds with a gap were 0.2 to 1.1 eV too low; no alloy or metallic compound was checked, and of magnetic compounds only two oxides, whose O vacancies were 0.3 and 0.9 eV too high."}, "notes": ["It is in a supercell of 120 atoms that repeats every 10.6 Å.", "In the compound the chemical potential of Zn is at most its element's, and wherever it is lower, the vacancy costs less by as much.", "Only the neutral defect was calculated, though in a crystal with a gap a charged one may cost less.", "The remaining notes are on the crystal's structure and ground state.", "The gap in r²SCAN is typically 20 to 30% too narrow, by our tests."], "caution": "Some of these results are doubtful; see the notes after them.", "structure": {"cell": {"a": 13.133, "b": 7.17, "c": 7.753, "beta": 123.65}, "sites": [["Zn", "4c", 0.25, 0.25, 0], ["H", "8f", 0.0268, 0.1862, 0.941], ["H", "8f", 0.1388, 0.0782, 0.1329], ["C", "8f", 0.0417, 0.3716, 0.3401], ["C", "8f", 0.1397, 0.3817, 0.5564], ["O", "8f", 0.1068, 0.1293, 0.9952], ["O", "8f", 0.1257, 0.2876, 0.6797], ["O", "8f", 0.2301, 0.4824, 0.6057]], "relaxed_in": "r²SCAN", "starting_structure": "a measured one from the Crystallography Open Database"}, "values": {"formation_energy_with_its_atom_put_in_its_element_eV": 7.07, "the_same_with_no_atom_moved_eV": 8.27, "element_as": "hcp Zn (space group P6_3/mmc)", "change_of_net_moment_muB": 2.0}, "ground_state": {"method": "r²SCAN", "program": "dft", "energy_above_hull_meV_per_atom": 222, "magnetic_order": "none"}, "notes_on_the_results": {"notes": ["Relaxing moves the nearest atoms: 6 O by up to 0.66 Å outwards. The distances that shorten by 0.4 Å or more, to under 3.6 Å, are 2 H–O from 2.85 to 1.64 Å, 2 H–O from 3.22 to 1.89 Å, 2 O–O from 3.24 to 2.62 Å, 6 C–O from 3.73 to 3.08 Å, 2 C–O from 4.22 to 3.36 Å, 2 O–O from 3.88 to 3.21 Å and 36 more, which may include new bonds. Further out, 4 H move by 0.9 to 1.5 Å.", "The crystal's gap in r²SCAN is 4.21 eV, and the vacancy leaves 2.0 empty states about 0.3 eV above the valence band. Further empty levels lie down to about 0.2 eV under the conduction band.", "Many real oxides, nitrides and halides trap a hole on one or two anions beside a cation's vacancy, and a functional without exact exchange tends to spread it. So such a vacancy's empty levels may lie much deeper in the gap, and nothing here shows that it is a shallow acceptor.", "A learned potential (PET-OMat) gave DFT its first guess. It also pushed the atoms around this vacancy to look for other minima, and the lowest that it reached in that way led DFT to the same energy as another starting structure. From the undistorted crystal, DFT reached the same energy. Four further starting structures for DFT had a new bond between two of the vacancy's anions. Those gave no clearly lower form."]}, "run_times": {"this_property": ["The learned potential PET-OMat, relaxations of a supercell with a vacancy (119 atoms, 1 defect position): 6.2 min on 16 vCPUs (Intel Xeon).", "r²SCAN relaxation in a fixed cell, 15 runs (4 k-points): from 24 s (120 atoms, 8 steps) to 1.7 min (119 atoms, spin-polarised, 16 steps) on 16 vCPUs (AMD EPYC), summing to 14 min.", "r²SCAN single point, 34 runs: from 6 s (30 atoms, 72 k-points) to 67 s (119 atoms, 18 k-points, spin-polarised) on 16 vCPUs (AMD EPYC), summing to 16 min.", "r²SCAN single point (30 atoms, 16 k-points): 7 s on 4 vCPUs (AMD EPYC).", "Together these used 9.8 vCPU-hours.", "Its runs, timed or not, include those on the perfect crystal, but not any shared ones behind its element's energy."]}}